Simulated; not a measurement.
{"formula": "GaN", "space_group": "P6_3mc", "property": "the elastic constants, and the bulk, shear and Young's moduli", "method": {"name": "small strains, starting from the crystal as relaxed in r²SCAN+rVV10", "program": "our DFT code", "run_in": "r²SCAN+rVV10", "as_run": ["Our DFT code strained the relaxed crystal, in r²SCAN+rVV10."], "in_general": "The cell is strained slightly along each independent direction, its atoms are relaxed, and the elastic constants are read from the stresses, in the ground state's own method and magnetic order. The moduli are Hill's means for a dense polycrystal at 0 K. They say how a perfect crystal gives at first, and nothing of when it yields or breaks. Our DFT code, VASP or ABINIT gives the forces and stresses, and our own scripts fit the constants to them. Outside our DFT code they also relax the atoms, and they correct VASP's stress for its cutoff."}, "notes": ["Our DFT code strained the relaxed crystal, in r²SCAN+rVV10."], "values": {"bulk_modulus_in_GPa": 201, "shear_modulus_in_GPa": 114, "Young's_modulus_in_GPa": 287}, "structure": {"cell": {"a": 3.176, "c": 5.173}, "sites": [["Ga", "2b", "1/3", "2/3", 0], ["N", "2b", "1/3", "2/3", 0.3768]], "relaxed_in": "r²SCAN+rVV10", "starting_structure": "a calculated one from the Materials Project"}, "notes_on_the_results": {"notes": ["Elastic constants in GPa (atoms relaxed under strains of about 1%, x along a and y in the plane of a and b): C₁₁ = 366, C₁₂ = 137, C₁₃ = 98.5, C₃₃ = 405, C₄₄ = 97.3.", "A polycrystal, by Hill's mean: bulk modulus 201 GPa, shear modulus 114 GPa, Young's modulus 287 GPa, Poisson's ratio 0.26."]}, "run_times": {"this_calculation": ["Our DFT code, r²SCAN+rVV10 relaxation in a fixed cell for the elastic constants, 4 runs (4 atoms, 486 k-points, 3 steps): 10 to 42 s each on 4 vCPUs (Intel Xeon), summing to 1.7 min."]}}